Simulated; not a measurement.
{"formula": "YGa2Al", "space_group": "Cmcm", "property": "electric field gradients and quadrupole couplings", "method": {"name": "r²SCAN", "program": "dft", "known_error": "In our tests on 74 crystals, 83 quadrupole couplings of various elements lay typically 10% from the measured ones, and within 25% four times in five, though small ones can be far off."}, "notes": ["The gradients are for atoms at rest. Vzz is the tensor's principal value of largest size. A coupling is the size of eQVzz/h, for the isotope's tabulated quadrupole moment Q (Stone, IAEA, INDC(NDS)-0833, 2021)."], "caution": "Some of these results are doubtful; see the notes after them.", "values": {"sites": {"Y": {"Vzz_1e21_V_per_m2": -3.05, "asymmetry": 0.85}, "Ga": {"Vzz_1e21_V_per_m2": 4.72, "asymmetry": 0.33, "isotope": "69Ga", "quadrupole_coupling_size_MHz": 19.5, "highest_NQR_line_MHz": 9.92}, "Al": {"Vzz_1e21_V_per_m2": 1.2, "asymmetry": 0.15, "Vzz_axis": "along c", "isotope": "27Al", "quadrupole_coupling_size_MHz": 4.24, "highest_NQR_line_MHz": 1.27}}}, "structure": {"cell": {"a": 4.215, "b": 10.968, "c": 6.675}, "sites": [["Y", "4c", 0, 0.0742, 0.25], ["Ga", "8f", 0, 0.3837, 0.0597], ["Al", "4c", 0, 0.7898, 0.25]], "relaxed_in": "r²SCAN", "starting_structure": "a calculated one from the Alexandria database"}, "ground_state": {"method": "r²SCAN", "program": "dft", "energy_above_hull_meV_per_atom": 77, "magnetic_order": "none"}, "notes_on_the_results": {"notes": ["By Löwdin's projections, Al's p orbital along the axis of Vzz holds 0.65 electrons, and the two across it 0.70 each on average. These counts move charge from anions to cations, so they compare only between sites with like neighbours, and to about 0.03 electron. In our tests an imbalance of under 0.2 electron followed the gradient poorly.", "At Y and Ga, a coarser mesh of k-points may change the gradient by up to a quarter, or by 0.04 × 10²¹ V/m² where it is small.", "Where the asymmetry is near 1, Vzz's sign and axis say little."]}, "run_times": {"this_property": ["r²SCAN single point with electric field gradients, 2 runs (8 atoms): 4 s (1,344 k-points) and 20 s (2,700 k-points) on 16 vCPUs.", "r²SCAN single point (8 atoms, 600 k-points): 28 s on 4 vCPUs (Intel Xeon).", "Together these used 8.3 vCPU-minutes."]}}